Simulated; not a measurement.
{"formula": "EuSe", "space_group": "Fm-3m", "property": "the band gap in LAK, TASK, mTASK or HLE17, semilocal stand-ins for a hybrid", "method": {"name": "a meta-GGA made for gaps, starting from the crystal as relaxed in r²SCAN+rVV10", "program": "VASP 6.6.1", "settings": {"functional": "LAK"}, "run_in": "LAK", "in_general": "Each meta-GGA is self-consistent on the ground state's structure and magnetic order, without spin–orbit coupling. In our tests against measured gaps, mean errors for s–p semiconductors and wide-gap insulators were: TASK +0.1 and −0.5 eV, mTASK +0.4 and +0.5, LAK −0.2 and −2.4, HLE17 −0.3 and −1.7, and r²SCAN −0.6 and −2.5. All were low for oxides with empty d shells, and TASK averaged −0.7 in oxides and fluorides. VASP gives the levels, and our own scripts find the band edges. Any check in GPAW calls Libxc through a wrapper of our own for LAK and HLE17, and makes some of its PAW files afresh.", "caveats": ["In an insulator, potentials of this kind put the f levels of Eu too near the Fermi level. So a real gap that involves them usually comes out too small, and is often missing where the shell holds electrons.", "The ground state's runs didn't search the filling of the open d or f shell, so a state of lower energy, perhaps with a gap, may have been missed."]}, "notes": ["In an insulator, potentials of this kind put the f levels of Eu too near the Fermi level. So a real gap that involves them usually comes out too small, and is often missing where the shell holds electrons."], "structure": {"cell": {"a": 6.078}, "sites": [["Eu", "4a", 0, 0, 0], ["Se", "4b", 0.5, 0.5, 0.5]], "relaxed_in": "r²SCAN+rVV10", "starting_structure": "a measured one from the Crystallography Open Database"}, "values": {"band_gap_in_LAK_in_eV": 0, "excess_of_the_least_direct_gap_over_the_band_gap_in_LAK_in_eV": null}, "notes_on_the_results": {"notes": ["Band gap in LAK, by VASP, on the structure and in the magnetic order that r²SCAN+rVV10 gave: none, as the valence and conduction bands overlap, by at least 0.18 eV. It is a half-metal, with a gap of 2.73 eV in the minority spin. It keeps the ground state's symmetry and order of moments, so a gapped state with the orbitals or the charges ordered otherwise would be missed.", "Band gap in r²SCAN+rVV10 itself, by our DFT code in the ground state: none, as the valence and conduction bands overlap, by at least 0.19 eV.", "Moments within atomic spheres in LAK: Eu 6.85 μB (r²SCAN+rVV10 has 6.83)."]}, "run_times": {"this_calculation": ["VASP, LAK ground state and band-edge search, including its r²SCAN start (2 atoms, 7×7×7 k-mesh, spin-polarised): 5.9 min on 16 vCPUs (Intel Xeon)."]}}